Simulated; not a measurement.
{"formula": "TaIr3", "space_group": "Pm-3m", "property": "phonon-limited electrical resistivity", "method": {"name": "Harmonic phonons and their coupling to the electrons by linear response in PBEsol, with spin–orbit coupling, and then the Boltzmann equation, whose result our own script scales to the converged plasma energy", "program": "dft", "known_error": "In our tests on 16 heavy metals it gave 0.6 to 1.3 times the measured resistivities, and typically 0.85 times."}, "notes": ["The mesh of phonons stands for a supercell 12 Å wide. The electrons' smearing of 0.4 eV, with which the phonons were calculated, can hide a weak charge-density wave. For the sums over the Fermi surface, the phonons and their coupling were interpolated onto a much denser mesh.", "The wire is a square one along an edge of the cubic cell, whose walls scatter every electron diffusely. Wires in other directions may differ: in our two tests on cubic metals, they gave up to 7% more in NiAl, and about twice as much in ReO₃.", "In our tests on 19 superconductors, which were without spin–orbit coupling, λ in PBEsol missed the value inferred from experiment by a factor of 1.4 on average.", "It's in PBEsol since we don't run r²SCAN's linear response with spin–orbit coupling."], "caution": "Some of these results are doubtful; see the notes after them.", "values": {"resistivity_300K_microohm_cm": 9.8, "resistivity_rise_300K_percent_per_K": 0.36, "resistivity_77K_microohm_cm": 1.4, "resistivity_of_8nm_wire_along_best_of_three_axes_300K_microohm_cm": 27, "current_weighted_mean_free_path_300K_nm": 15, "drude_lifetime_300K_fs": 19, "electronic_thermal_conductivity_by_wiedemann_franz_300K_W_per_m_K": 75, "plasma_energy_eV": 5.1, "root_mean_square_fermi_speed_1e6_m_per_s": 0.65, "states_of_both_spins_at_fermi_level_per_eV_per_atom": 0.34, "electron_phonon_coupling_lambda": 0.21, "transport_electron_phonon_coupling": 0.22, "phonon_energy_below_which_half_of_the_transport_coupling_lies_meV": 20, "phonon_energy_below_which_half_of_the_resistivity_at_77K_lies_meV": 19}, "structure": {"cell": {"a": 3.898}, "sites": [["Ta", "1a", 0, 0, 0], ["Ir", "3c", 0, 0.5, 0.5]], "relaxed_in": "r²SCAN", "starting_structure": "a measured one from the Crystallography Open Database"}, "ground_state": {"method": "r²SCAN", "program": "dft", "energy_above_hull_meV_per_atom": 0, "magnetic_order": "none"}, "notes_on_the_results": {"notes": ["The values aren't for the structure given, but for the one to which it relaxes again in PBEsol without spin–orbit coupling, where its volume is 1.1% smaller.", "In μΩ cm, the resistivity is 1207 times the transport coupling, λ_tr, over the square of the plasma energy in eV, times 0.95 for how fully 300 K excites the phonons, and times 0.99 for the rest: the current favours the states that scatter least, and the bands change within kT of the Fermi level. The rise with temperature and the value at 77 K are by Ziman's formula, which at 77 K lay 10 to 80% above the full Boltzmann equation in our tests.", "The mean free path isn't scaled to the converged plasma energy, and its convergence with the mesh for the Fermi surface wasn't checked. With an eighth of the points on the mesh for the Fermi surface, the resistivity comes out within 1%, and the wire's differs by under 1%. The full mesh's density of states is within 3% of the converged one. The phonons' own mesh wasn't refined. The phonons were calculated directly at none of the wavevectors that would double the primitive cell, so an instability there could be missed."]}, "run_times": {"this_property": ["PBEsol single point (4 atoms, 128 k-points): 3 s on 4 vCPUs (AMD EPYC 9R45).", "PBEsol relaxation (4 atoms, 686 k-points, 6 steps): 8 s on 4 vCPUs (Intel Xeon Platinum 8488C).", "PBEsol relaxation (4 atoms, 3,456 k-points, 4 steps): 3 s on one H100 GPU.", "PBEsol+SOC DFPT electron–phonon coupling with its ground state, Boltzmann resistivity and Eliashberg equations (4 atoms, 9×9×9 k-mesh, 3×3×3 q-mesh, 26×26×26 fine k- and q-mesh): 6.4 min on 60 vCPUs (AMD EPYC).", "Together these used 6.4 vCPU-hours and 3 s of an H100."]}}